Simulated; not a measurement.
{"formula": "La3BiTe2", "space_group": "Cmmm", "property": "orbital make-up of the electronic states", "method": {"name": "r²SCAN+rVV10, with Löwdin's projections of the states", "program": "our DFT code", "known_error": "In our tests on 61 crystals, our DFT code and VASP agreed within 0.05 eV on a centre and 1 point on a share nine times in ten, but another choice of orbitals often changes a share by 10 to 60% of itself, and typically moves a centre by 0.1 eV, or by 0.3 for an early metal's d and 0.7 for a metal's p."}, "notes": ["Our DFT code projects the states on free atoms' orbitals, made orthogonal by Löwdin's method, and our own script averages over energy, so counts and shares are approximate.", "A shell's centre is the mean energy of the middle 80% of its filled states, over all its element's atoms, and its marks are the means around their 10% and 90% points. Its count includes its share of the bonds, so a formally empty shell has one too.", "Energies are from the Fermi level, and states are counted down to −12 eV, or −17 for La 5d, Bi 6s, Bi 6p, Te 5s and Te 5p. A shell may have gaps between its marks, so its centre is a mean and needn't be a level. Weight in a distant band can pull a mark far out, and the centre too.", "Densities of states are of both spins, and are converged to about 5%, except beside narrow peaks and in dips. Those at the Fermi level are averaged over about 0.1 eV, so beside a steep edge they take in its tail.", "The rest of the states lies in shells that aren't named, such as most elements' outer s, or in no orbital, as between the atoms. Most metals' empty p shells aren't projected on, so their neighbours' counts and shares take in part of that weight.", "The d shell of La is wide enough to take in part of the neighbours' states, so its weight in the filled states and at the Fermi level can be too high.", "The f shell of La is empty in the free atom, so its count is mixed in from other states, and its weight in the filled states and at the Fermi level depends much on the projection.", "These states are calculated without spin–orbit coupling, which would split Bi 6p and Te 5p."], "values": {"filled_shells": {"La 5d": {"electrons_per_atom": 2.1, "centre_eV": null, "lower_mark_eV": null, "upper_mark_eV": -0.3}, "La 4f": {"electrons_per_atom": 0.2, "centre_eV": -1.94, "lower_mark_eV": -4.1, "upper_mark_eV": -0.1}, "Bi 6s": {"electrons_per_atom": 1.6, "centre_eV": -10.99, "lower_mark_eV": -11.2, "upper_mark_eV": -10.8}, "Bi 6p": {"electrons_per_atom": 3.7, "centre_eV": -2.47, "lower_mark_eV": -3.4, "upper_mark_eV": -1.8}, "Te 5s": {"electrons_per_atom": 1.6, "centre_eV": -12.22, "lower_mark_eV": -12.4, "upper_mark_eV": -12.0}, "Te 5p": {"electrons_per_atom": 4.4, "centre_eV": -3.98, "lower_mark_eV": -4.8, "upper_mark_eV": -3.2}}, "states_at_the_fermi_level_per_eV_per_atom": 0.52, "mean_states_per_eV_per_atom_in_ranges_from_the_fermi_level": {"−1.5 to 0 eV": 0.23, "−0.3 to 0 eV": 0.45, "0 to 0.3 eV": 0.65, "0 to 1.5 eV": 2.91}, "shares_at_the_fermi_level_percent": {"La 5d": 71, "La 4f": 16, "Te 5p": 4, "Bi 6p": 3, "the rest": 6}, "states_at_the_fermi_level_per_eV_per_atom_of_its_element": {"La 5d": 0.74, "La 4f": 0.17, "Bi 6s": 0.004, "Bi 6p": 0.095, "Te 5s": 0.003, "Te 5p": 0.06}}, "structure": {"cell": {"a": 6.521, "b": 19.554, "c": 6.512}, "sites": [["La", "2a", 0, 0, 0], ["La", "2c", 0.5, 0, 0.5], ["La", "4i", 0, 0.3334, 0], ["La", "4j", 0, 0.1671, 0.5], ["Bi", "4i", 0, 0.1664, 0], ["Te", "2b", 0.5, 0, 0], ["Te", "2d", 0, 0, 0.5], ["Te", "4j", 0, 0.3337, 0.5]], "relaxed_in": "r²SCAN+rVV10", "starting_structure": "a calculated one from the Alexandria database"}, "ground_state": {"method": "r²SCAN+rVV10", "program": "our DFT code", "energy_above_hull_meV_per_atom": 0, "magnetic_order": "none"}, "notes_on_the_results": {"notes": ["Part of La 5d lies far down, among the s bands, which pull its lower mark down to −8.2 eV, and can pull its centre too, which comes out at −2.89 eV, so neither is given as a value.", "Within 1.5 eV of the Fermi level the density of states, per eV and atom and averaged over about 0.1 eV, is highest (11.94) at the upper end of that range. Within 1.5 eV of the Fermi level it is lowest (0.030) at −1.30 eV."]}, "run_times": {"this_property": ["Our DFT code, r²SCAN+rVV10 single point with density of states (12 atoms, 6×6×6 k-mesh, 1,210-point k-mesh for the density of states): 80 s on 16 vCPUs (AMD EPYC)."]}}